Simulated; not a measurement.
{"material": "Cu₂As on α-Ga₂O₃(0001)", "family": "contacts to zinc oxide and gallium oxide", "design": {"semiconductor": "alpha-Ga2O3", "face": "(0001)", "contact": "Cu2As"}, "name": "Cu₂As on α-Ga₂O₃(0001)", "semiconductor": "alpha-Ga2O3", "semiconductor_face": "(0001)", "contact": "Cu2As", "contact_structure": "relaxed from COD 1527863", "contact_space_group": "P4/nmm", "spin": "none, so any magnetic order is left out", "terminating_element": null, "segregated_element": null, "method": "Periodic cells of alternating semiconductor and contact, each with two interfaces and its own orientation of the contact, which takes the strain. The learned potential PET-MAD chose each cell's endings and arrangement. Our DFT code then relaxed all but the semiconductor's middle in r²SCAN (PAW, 480 eV). A barrier joins r²SCAN's Fermi level to the bulk's HSE06 band edges through the electrostatic potential in that middle, with spin–orbit coupling in the valence edge. It and the interface energy are means of the cell's two interfaces. The interface energy is against the bulk semiconductor and the strained contact, whose strain energy is the learned potential's, at the chemical potentials given, which are in the middle of any range that is left free, and against the pure element for any added atoms. That with no reservoir has each cell at the potentials that favour it least, of those that the two crystals allow. A relaxation has settled once its forces are under 0.12 eV/Å and the next step promises under 0.03 eV, or once they are under 0.35 eV/Å and two steps have gained under 0.03 eV.", "check_against_measurements": {"summary": "This method failed its comparison with measurements on such contacts. Against published electron barriers of 28 contacts on ZnO and β-Ga₂O₃, it was 0.57 eV off (root mean square), and 0.28 eV too low on average. The difference between two contacts was 0.75 eV off, which is worse than the 0.25 eV of predicting none, as it makes barriers vary with the metal far more than measured ones do. Compounds and interface energies are unchecked. That comparison came before the search was made to favour stoichiometric faces, and a rerun of most of its cases was still worse than predicting none. The calculated gaps of ZnO and β-Ga₂O₃ are only 2.50 and 4.19 eV, against a measured 3.35 (as quoted in Allen's thesis, University of Canterbury, 2008) and 4.88 (as quoted by Mock et al., Physical Review B 96, 245205, 2017), so hole barriers are probably too low. So these values are this method's, and aren't known to be a real contact's.", "properties": {}}, "notes": ["with one cell, the barrier is that of the arrangement found, and another search could give a different one", "arsenic's chemical potential is against its layers as r²SCAN relaxed them, which lie much further apart than in grey arsenic", "every interface is clean and at 0 K; the search lets the outer 3 to 4 Å of each crystal mix, which for a reactive metal can take up most or all of the contact, as that may be only 11 Å thick", "the search is short and can miss the lowest arrangement, and the barriers have no image lowering or band bending", "the k-mesh is shifted to leave out the zone's centre, so states at a band's very edge aren't sampled; a negative barrier means that the Fermi level lies in the band, and its size is rough", "VASP supplied the band edges' small steps from the k-mesh to the true extrema, and the spin–orbit shift", "in choosing the cells, any more or less O than a stoichiometric face has was priced at whichever end of the semiconductor's range of chemical potentials favours it least"], "electron_barrier_eV": 1.45, "hole_barrier_eV": 3.18, "hse06_band_gap_eV": 4.62, "interface_energy_J_per_m2": 1.15, "interface_energy_with_no_reservoir_J_per_m2": 1.15, "values_are": "means over the cells", "cells_without_a_result": 0, "barrier_standard_error_eV": 0.27, "barrier_standard_error_is": "from the 0.27 eV by which such a contact's cells usually scatter", "chemical_potentials_against_the_elements_eV": {"Ga": -2.59, "O": -1.72, "Cu": 0.01, "As": 0.01}, "cells": [{"contact_face": "(001)", "contact_strains_percent": [-3.1, -6.8], "area_angstrom2": 64.5, "formula": "As30Cu54Ga54O81", "electron_barrier_eV": 1.45, "hole_barrier_eV": 3.18, "interface_energy_J_per_m2": 1.15, "k_mesh": [6, 2, 1], "largest_force_eV_per_angstrom": 0.047, "relaxation_settled": true, "thickest_mixed_layer_angstrom": 0.0, "contact_atoms": 84, "contact_atoms_over_3.6_angstrom_from_the_semiconductors": 68, "structure_from_the_learned_potential": {"lattice_angstrom": [[4.984, 0.0, 0.0], [-2.492, 12.95, 0.0], [-2.51, 6.282, 39.457]], "species": ["As", "As", "As", "As", "As", "Cu", "Cu", "Cu", "Cu", "Cu", "Cu", "Cu", "As", "As", "As", "As", "As", "Cu", "Cu", "Cu", "Ga", "Ga", "Ga", "O", "O", "O", "O", "O", "O", "O", "O", "O", "Ga", "Ga", "Ga", "Ga", "Ga", "Ga", "O", "O", "O", "O", "O", "O", "O", "O", "O", "Ga", "Ga", "Ga", "Ga", "Ga", "Ga", "O", "O", "O", "O", "O", "O", "O", "O", "O", "Ga", "Ga", "Ga", "Ga", "Ga", "Ga", "O", "O", "O", "O", "O", "O", "O", "O", "O", "Ga", "Ga", "Ga", "Ga", "Ga", "Ga", "O", "O", "O", "O", "O", "O", "O", "O", "O", "Ga", "Ga", "Ga", "Ga", "Ga", "Ga", "O", "O", "O", "O", "O", "O", "O", "O", "O", "Ga", "Ga", "Ga", "Ga", "Ga", "Ga", "O", "O", "O", "O", "O", "O", "O", "O", "O", "Ga", "Ga", "Ga", "Ga", "Ga", "Ga", "O", "O", "O", "O", "O", "O", "O", "O", "O", "Ga", "Ga", "Ga", "Ga", "Ga", "Ga", "O", "O", "O", "O", "O", "O", "O", "O", "O", "Ga", "Ga", "Ga", "Cu", "Cu", "Cu", "As", "As", "As", "As", "As", "Cu", "Cu", "Cu", "Cu", "Cu", "Cu", "Cu", "Cu", "Cu", "Cu", "Cu", "As", "As", "As", "As", "As", "Cu", "Cu", "Cu", "Cu", "Cu", "Cu", "Cu", "Cu", "Cu", "Cu", "As", "As", "As", "As", "As", "Cu", "Cu", "Cu", "Cu", "Cu", "Cu", "Cu", "Cu", "Cu", "Cu", "As", "As", "As", "As", "As", "Cu", "Cu", "Cu", "Cu", "Cu", "Cu", "Cu", "Cu", "Cu", "Cu"], "cartesian_positions_angstrom": [[1.435, 0.156, -14.7], [1.4, 5.219, -14.688], [3.838, 2.674, -14.73], [1.394, 10.39, -14.553], [-1.09, 7.966, -14.53], [3.933, 5.386, -14.525], [3.91, 0.05, -14.475], [1.355, 7.724, -14.314], [-1.044, 10.615, -14.266], [1.332, 2.713, -14.327], [2.622, 9.105, -12.658], [3.144, 2.896, -12.36], [3.605, 5.24, -12.201], [4.314, 0.208, -12.127], [1.81, 6.884, -11.895], [0.819, 2.167, -11.909], [-1.4, 11.235, -11.877], [2.637, 1.251, -10.575], [0.162, 5.734, -10.536], [2.351, 9.98, -10.43], [-0.097, 11.477, -9.612], [0.068, 2.859, -9.6], [2.508, 7.218, -9.547], [-0.754, 4.428, -9.056], [1.667, 0.124, -9.034], [1.668, 11.428, -9.035], [-0.729, 7.118, -9.012], [4.04, 1.414, -9.023], [1.671, 8.768, -8.976], [1.558, 5.719, -8.978], [1.788, 2.801, -8.942], [-0.974, 10.021, -8.908], [2.462, 12.94, -8.132], [2.539, 4.314, -8.108], [-0.015, 8.625, -8.073], [2.476, 1.455, -7.632], [0.024, 5.749, -7.619], [2.485, 10.068, -7.577], [3.278, 5.634, -6.766], [3.443, 0.011, -6.769], [0.766, 7.31, -6.747], [-1.751, 11.64, -6.758], [0.755, 1.312, -6.754], [3.269, 2.999, -6.742], [-1.532, 8.624, -6.718], [0.981, 4.326, -6.732], [0.767, 9.95, -6.718], [2.495, 7.18, -5.886], [-0.006, 11.523, -5.9], [0.009, 2.879, -5.898], [2.495, 4.306, -5.3], [0.0, 8.637, -5.28], [4.98, 0.009, -5.308], [-0.755, 4.19, -4.49], [1.743, 5.882, -4.496], [-0.975, 7.191, -4.491], [1.735, 8.5, -4.483], [-0.761, 10.207, -4.493], [1.514, 11.516, -4.497], [-0.758, 12.822, -4.5], [4.226, 1.569, -4.493], [1.514, 2.873, -4.493], [0.0, 5.755, -3.657], [2.492, 10.072, -3.657], [2.492, 1.439, -3.657], [2.492, 7.194, -3.064], [0.0, 11.511, -3.064], [0.0, 2.878, -3.064], [3.249, 8.761, -2.24], [0.757, 7.066, -2.24], [3.471, 5.755, -2.24], [3.249, 0.128, -2.24], [-1.736, 11.382, -2.24], [0.979, 10.072, -2.24], [0.757, 4.445, -2.24], [3.249, 2.75, -2.24], [0.979, 1.439, -2.24], [0.0, 8.633, -1.417], [0.0, 0.0, -1.417], [2.492, 4.316, -1.417], [0.0, 5.755, -0.823], [2.492, 10.072, -0.823], [2.492, 1.439, -0.823], [1.736, 5.627, 0.0], [-0.757, 7.322, 0.0], [1.513, 8.633, 0.0], [-0.757, 9.944, 0.0], [1.736, 11.639, 0.0], [-0.979, 12.95, 0.0], [4.228, 1.311, 0.0], [1.736, 3.006, 0.0], [4.005, 4.316, 0.0], [2.492, 7.194, 0.823], [0.0, 11.511, 0.823], [0.0, 2.878, 0.823], [0.0, 8.633, 1.417], [2.492, 12.95, 1.417], [2.492, 4.316, 1.417], [0.757, 10.2, 2.24], [3.249, 8.505, 2.24], [0.979, 7.194, 2.24], [0.757, 1.567, 2.24], [0.757, 12.821, 2.24], [-1.513, 11.511, 2.24], [3.249, 5.884, 2.24], [0.757, 4.188, 2.24], [3.471, 2.878, 2.24], [2.492, 10.072, 3.064], [2.492, 1.439, 3.064], [0.0, 5.755, 3.064], [2.492, 7.194, 3.657], [0.0, 11.511, 3.657], [0.0, 2.878, 3.657], [-0.76, 7.063, 4.495], [1.734, 8.765, 4.492], [-0.975, 10.073, 4.494], [1.74, 11.384, 4.496], [1.737, 0.125, 4.491], [4.004, 1.44, 4.491], [1.735, 2.751, 4.494], [-0.757, 4.444, 4.501], [1.513, 5.752, 4.493], [-0.002, 8.63, 5.298], [2.495, 12.956, 5.296], [2.489, 4.316, 5.311], [2.492, 10.075, 5.884], [2.499, 1.438, 5.889], [-0.006, 5.752, 5.894], [0.771, 1.318, 6.729], [0.768, 7.305, 6.733], [-1.525, 8.641, 6.738], [0.973, 12.942, 6.744], [3.252, 2.997, 6.753], [3.242, 5.63, 6.761], [0.77, 9.961, 6.762], [0.963, 4.32, 6.766], [-1.718, 11.619, 6.766], [0.001, 2.876, 7.611], [2.488, 7.195, 7.62], [0.011, 11.514, 7.643], [-0.002, 8.628, 8.095], [-2.469, 12.94, 8.09], [2.491, 4.321, 8.134], [-0.97, 7.228, 8.936], [4.289, 1.522, 8.951], [1.679, 8.457, 8.979], [1.536, 2.901, 8.998], [-0.794, 12.819, 9.014], [-0.716, 10.154, 9.034], [-0.807, 4.164, 9.033], [1.533, 11.567, 9.02], [1.751, 5.822, 9.078], [2.483, 10.04, 9.437], [2.527, 1.429, 9.498], [-0.031, 5.755, 9.545], [0.045, 2.763, 10.549], [2.601, 7.066, 10.597], [0.066, 11.484, 10.626], [3.132, 1.837, 11.833], [2.131, 9.924, 11.83], [-0.452, 6.059, 11.965], [-1.462, 11.957, 12.402], [1.443, 3.533, 12.337], [0.989, 7.865, 12.565], [-1.512, 8.113, 12.698], [0.309, 1.437, 12.815], [0.989, 12.595, 12.802], [2.288, 5.734, 12.8], [0.105, 10.182, 13.055], [1.358, 3.806, 14.761], [3.786, 1.218, 14.935], [1.444, 8.999, 14.959], [-1.088, 6.348, 14.87], [-1.092, 11.581, 14.849], [1.303, 1.212, 15.099], [1.408, 11.586, 15.088], [1.413, 6.453, 15.015], [3.855, 3.783, 15.014], [-1.054, 8.946, 15.005], [2.593, 2.527, 16.829], [-2.358, 12.864, 16.878], [2.612, 7.637, 16.869], [0.138, 5.068, 16.782], [0.155, 10.274, 16.865], [0.101, 2.519, 16.856], [0.128, 12.834, 16.869], [0.116, 7.687, 16.84], [2.628, 5.061, 16.812], [2.663, 10.248, 16.842], [1.369, 3.796, 18.661], [3.847, 1.206, 18.666], [1.389, 8.963, 18.642], [-1.108, 6.362, 18.629], [-1.109, 11.546, 18.658], [1.366, 1.21, 18.729], [1.393, 11.559, 18.738], [1.368, 6.347, 18.696], [3.863, 3.791, 18.725], [-1.108, 8.955, 18.729], [1.394, 3.778, 21.197], [3.881, 1.235, 21.191], [1.387, 8.981, 21.14], [-1.096, 6.377, 21.133], [-1.096, 11.575, 21.15], [1.388, 1.219, 21.24], [1.385, 11.606, 21.215], [1.404, 6.341, 21.188], [3.884, 3.789, 21.237], [-1.114, 8.973, 21.207], [2.628, 2.503, 23.102], [-2.335, 12.875, 23.016], [2.634, 7.652, 22.999], [0.146, 5.084, 23.03], [0.126, 10.282, 22.997], [0.13, 2.511, 23.122], [0.146, 12.901, 23.08], [0.144, 7.662, 22.97], [2.643, 5.051, 23.083], [2.616, 10.276, 23.007]]}, "structure_relaxed_in_r2scan": {"lattice_angstrom": [[4.984, 0.0, 0.0], [-2.492, 12.95, 0.0], [-2.497, 6.241, 39.5]], "species": ["As", "As", "As", "As", "As", "Cu", "Cu", "Cu", "Cu", "Cu", "Cu", "Cu", "As", "As", "As", "As", "As", "Cu", "Cu", "Cu", "Ga", "Ga", "Ga", "O", "O", "O", "O", "O", "O", "O", "O", "O", "Ga", "Ga", "Ga", "Ga", "Ga", "Ga", "O", "O", "O", "O", "O", "O", "O", "O", "O", "Ga", "Ga", "Ga", "Ga", "Ga", "Ga", "O", "O", "O", "O", "O", "O", "O", "O", "O", "Ga", "Ga", "Ga", "Ga", "Ga", "Ga", "O", "O", "O", "O", "O", "O", "O", "O", "O", "Ga", "Ga", "Ga", "Ga", "Ga", "Ga", "O", "O", "O", "O", "O", "O", "O", "O", "O", "Ga", "Ga", "Ga", "Ga", "Ga", "Ga", "O", "O", "O", "O", "O", "O", "O", "O", "O", "Ga", "Ga", "Ga", "Ga", "Ga", "Ga", "O", "O", "O", "O", "O", "O", "O", "O", "O", "Ga", "Ga", "Ga", "Ga", "Ga", "Ga", "O", "O", "O", "O", "O", "O", "O", "O", "O", "Ga", "Ga", "Ga", "Ga", "Ga", "Ga", "O", "O", "O", "O", "O", "O", "O", "O", "O", "Ga", "Ga", "Ga", "Cu", "Cu", "Cu", "As", "As", "As", "As", "As", "Cu", "Cu", "Cu", "Cu", "Cu", "Cu", "Cu", "Cu", "Cu", "Cu", "Cu", "As", "As", "As", "As", "As", "Cu", "Cu", "Cu", "Cu", "Cu", "Cu", "Cu", "Cu", "Cu", "Cu", "As", "As", "As", "As", "As", "Cu", "Cu", "Cu", "Cu", "Cu", "Cu", "Cu", "Cu", "Cu", "Cu", "As", "As", "As", "As", "As", "Cu", "Cu", "Cu", "Cu", "Cu", "Cu", "Cu", "Cu", "Cu", "Cu"], "cartesian_positions_angstrom": [[1.464, 0.173, -14.668], [1.397, 5.279, -14.65], [3.814, 2.688, -14.691], [1.417, 10.449, -14.556], [-1.066, 7.97, -14.55], [3.928, 5.378, -14.543], [3.943, 0.096, -14.478], [1.383, 7.818, -14.4], [-1.028, 10.599, -14.332], [1.302, 2.766, -14.35], [2.673, 9.108, -12.661], [3.098, 2.99, -12.366], [3.613, 5.317, -12.202], [4.401, 0.195, -12.127], [1.809, 6.948, -11.873], [0.838, 2.218, -11.908], [-1.352, 11.216, -11.906], [2.658, 1.279, -10.594], [0.16, 5.766, -10.51], [2.355, 10.002, -10.429], [-0.099, 11.481, -9.647], [0.07, 2.858, -9.602], [2.506, 7.217, -9.547], [-0.75, 4.426, -9.023], [1.671, 0.124, -9.017], [1.665, 11.421, -9.019], [-0.734, 7.113, -8.968], [4.035, 1.416, -9.004], [1.675, 8.775, -8.954], [1.554, 5.719, -8.944], [1.771, 2.801, -8.891], [-0.974, 10.032, -8.889], [2.464, 12.937, -8.135], [2.54, 4.313, -8.097], [-0.015, 8.632, -8.066], [2.476, 1.448, -7.638], [0.028, 5.746, -7.611], [2.483, 10.067, -7.584], [3.282, 5.627, -6.739], [3.444, 0.009, -6.756], [0.765, 7.312, -6.723], [-1.757, 11.636, -6.741], [0.756, 1.305, -6.733], [3.267, 2.995, -6.722], [-1.533, 8.628, -6.699], [0.978, 4.327, -6.699], [0.769, 9.95, -6.696], [2.496, 7.178, -5.885], [-0.01, 11.523, -5.901], [0.008, 2.874, -5.898], [2.495, 4.305, -5.299], [0.002, 8.636, -5.282], [4.979, 0.006, -5.314], [-0.759, 4.188, -4.473], [1.745, 5.881, -4.48], [-0.975, 7.194, -4.476], [1.735, 8.5, -4.47], [-0.76, 10.204, -4.48], [1.512, 11.516, -4.485], [-0.761, 12.82, -4.488], [4.228, 1.565, -4.48], [1.513, 2.873, -4.478], [0.0, 5.755, -3.657], [2.492, 10.072, -3.657], [2.492, 1.439, -3.657], [2.492, 7.194, -3.064], [0.0, 11.511, -3.064], [0.0, 2.878, -3.064], [3.249, 8.761, -2.24], [0.757, 7.066, -2.24], [3.471, 5.755, -2.24], [3.249, 0.128, -2.24], [-1.736, 11.382, -2.24], [0.979, 10.072, -2.24], [0.757, 4.445, -2.24], [3.249, 2.75, -2.24], [0.979, 1.439, -2.24], [0.0, 8.633, -1.417], [0.0, 0.0, -1.417], [2.492, 4.316, -1.417], [0.0, 5.755, -0.823], [2.492, 10.072, -0.823], [2.492, 1.439, -0.823], [1.736, 5.627, 0.0], [-0.757, 7.322, 0.0], [1.513, 8.633, 0.0], [-0.757, 9.944, 0.0], [1.736, 11.639, 0.0], [-0.979, 12.95, 0.0], [4.228, 1.311, 0.0], [1.736, 3.006, 0.0], [4.005, 4.316, 0.0], [2.492, 7.194, 0.823], [0.0, 11.511, 0.823], [0.0, 2.878, 0.823], [0.0, 8.633, 1.417], [2.492, 12.95, 1.417], [2.492, 4.316, 1.417], [0.757, 10.2, 2.24], [3.249, 8.505, 2.24], [0.979, 7.194, 2.24], [0.757, 1.567, 2.24], [0.757, 12.821, 2.24], [-1.513, 11.511, 2.24], [3.249, 5.884, 2.24], [0.757, 4.188, 2.24], [3.471, 2.878, 2.24], [2.492, 10.072, 3.064], [2.492, 1.439, 3.064], [0.0, 5.755, 3.064], [2.492, 7.194, 3.657], [0.0, 11.511, 3.657], [0.0, 2.878, 3.657], [-0.76, 7.066, 4.477], [1.729, 8.767, 4.476], [-0.979, 10.073, 4.479], [1.739, 11.387, 4.483], [1.733, 0.126, 4.478], [4.003, 1.437, 4.478], [1.736, 2.752, 4.478], [-0.762, 4.445, 4.482], [1.511, 5.752, 4.476], [-0.005, 8.631, 5.298], [2.493, 12.955, 5.301], [2.486, 4.318, 5.31], [2.485, 10.075, 5.888], [2.494, 1.438, 5.89], [-0.011, 5.754, 5.893], [0.761, 1.318, 6.711], [0.763, 7.31, 6.709], [-1.531, 8.638, 6.715], [0.965, 12.941, 6.732], [3.252, 2.998, 6.726], [3.236, 5.636, 6.733], [0.755, 9.969, 6.736], [0.96, 4.318, 6.736], [-1.729, 11.625, 6.749], [-0.003, 2.88, 7.612], [2.478, 7.194, 7.631], [-0.001, 11.515, 7.649], [-0.014, 8.632, 8.084], [-2.482, 12.943, 8.093], [2.487, 4.324, 8.12], [-0.977, 7.232, 8.917], [4.278, 1.531, 8.935], [1.671, 8.474, 8.941], [1.53, 2.902, 8.963], [-0.8, 12.826, 8.991], [-0.733, 10.159, 9.004], [-0.803, 4.173, 8.987], [1.52, 11.567, 9.014], [1.748, 5.833, 9.031], [2.472, 10.042, 9.472], [2.515, 1.436, 9.509], [-0.029, 5.761, 9.551], [0.032, 2.784, 10.555], [2.626, 7.092, 10.631], [0.051, 11.482, 10.636], [3.107, 1.812, 11.835], [2.203, 9.853, 11.856], [-0.392, 6.027, 11.943], [-1.451, 11.931, 12.456], [1.46, 3.53, 12.355], [1.068, 7.811, 12.595], [-1.435, 8.06, 12.759], [0.295, 1.444, 12.803], [1.006, 12.583, 12.802], [2.408, 5.701, 12.868], [0.146, 10.148, 13.033], [1.42, 3.824, 14.811], [3.813, 1.204, 14.979], [1.449, 8.992, 14.999], [-1.066, 6.36, 14.964], [-1.082, 11.533, 14.916], [1.321, 1.208, 15.071], [1.423, 11.589, 15.092], [1.437, 6.442, 15.025], [3.909, 3.771, 15.012], [-1.046, 8.948, 15.037], [2.622, 2.515, 16.851], [-2.334, 12.868, 16.895], [2.641, 7.644, 16.911], [0.169, 5.064, 16.82], [0.158, 10.278, 16.897], [0.134, 2.506, 16.877], [0.148, 12.836, 16.899], [0.146, 7.693, 16.88], [2.658, 5.067, 16.843], [2.663, 10.259, 16.896], [1.385, 3.809, 18.682], [3.862, 1.204, 18.695], [1.412, 8.968, 18.686], [-1.079, 6.362, 18.667], [-1.091, 11.557, 18.704], [1.382, 1.222, 18.759], [1.414, 11.556, 18.78], [1.393, 6.356, 18.742], [3.878, 3.788, 18.758], [-1.086, 8.968, 18.783], [1.408, 3.78, 21.211], [3.894, 1.221, 21.22], [1.41, 8.971, 21.194], [-1.087, 6.363, 21.168], [-1.073, 11.554, 21.198], [1.4, 1.21, 21.271], [1.399, 11.589, 21.255], [1.423, 6.356, 21.232], [3.898, 3.779, 21.261], [-1.092, 8.965, 21.252], [2.657, 2.504, 23.115], [-2.319, 12.858, 23.045], [2.669, 7.657, 23.076], [0.181, 5.076, 23.061], [0.132, 10.263, 23.065], [0.161, 2.511, 23.142], [0.166, 12.887, 23.112], [0.173, 7.647, 23.007], [2.673, 5.062, 23.112], [2.624, 10.265, 23.072]]}}], "run_times": ["structure search with the learned potential PET-MAD (219 atoms): 1,290 s on 16 vCPUs (AMD EPYC).", "r²SCAN relaxation in our DFT code (219 atoms): 1,881 s on 16 vCPUs (Intel Xeon).", "r²SCAN single point in our DFT code (219 atoms): 2,057 s on 16 vCPUs (AMD EPYC)."]}